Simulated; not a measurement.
{"material": "amorphous Sn₀.₈Lu₀.₂O₁.₉ on 4H-SiC", "family": "amorphous insulators on GaN and silicon carbide", "design": {"channel": "4H-SiC", "host": "Sn", "guest": "Lu", "share": 0.2, "nitrogen": 0}, "what": "one periodic stack of amorphous Sn₀.₈Lu₀.₂O₁.₉ and 4H-SiC(0001), with two interfaces", "formula": "Lu6Sn24C120H24O69Si120", "method": "Quenched from the melt with the learned potential PET-MAD, and partly relaxed in r²SCAN with the channel's inner planes held. The barriers use this stack's line-up, HSE06 edges for the channel, and dielectric-dependent PBE0 edges for the vibrating glass. The channel is two mirrored halves, whose backs are capped with hydrogen and face each other across a gap.", "check_against_measurements": {"summary": "Barriers for holes were compared with 18 photoemission values from three groups, mostly of simple oxides on GaN. A change of insulator within one group's values was 0.63 eV off, against 1.03 eV for predicting no change, but among the metal oxides alone it was hardly better than predicting no change. Barriers for electrons failed the same check (1.6 eV off, no better than no change), and oxynitrides, the interface's own dipole and the other properties are unchecked.", "properties": {"barrier for holes": {"bar": "missed, with an error in a change of 0.63 eV, where 0.5 was allowed and predicting no change gives 1.03", "least_change_taken_as_resolved": "0.65 eV"}}, "failed": {"barrier for electrons": "an error in a change of 1.63 eV, against a bar of 0.50 and 1.60 for predicting no change"}}, "known_limit": "Against 12 measured cases on GaN and SiC, ten of this method's conduction edges were within about 0.8 eV, as often high as low. MgO's was about 3 eV too low, and that of an oxide of Al and Ti 1.5 eV too high. So a change in the barrier for electrons between insulators was no better than predicting none.", "caveats": ["By our own rule, a cell is partly crystallised if its cations' strongest Bragg peak is over half a perfect crystal's. Glassy ones have 0.15 to 0.4 of it, and some lie between.", "The hybrid's gaps of these glasses can miss those of real films by about 2 eV either way. Silica's is 9.9 eV against a measured 8.9 (Afanas'ev and Stesmans, 2000), and MgO's barriers on GaN are 2.3 eV for holes and 0.1 for electrons, against a measured 1.2 and 2.8 (Supardan and colleagues, 2019)."], "quench_ps": 13.8, "partly_crystallised": false, "strongest_bragg_peak_of_the_cations": 0.306, "barriers_ev": {"electrons": -2.404, "holes": 2.602}, "r2scan_gap_at_one_k_point_ev": 0.766, "largest_force_left_ev_angstrom": 0.501, "structure_from_learned_potential": {"lattice_angstrom": [[9.228, 5.328, 0.0], [-9.228, 5.328, 0.0], [0.0, 0.0, 43.913]], "sites_fractional": [["Si", 0.9988, 0.505, 0.6247], ["Si", 0.1698, 0.8363, 0.624], ["Si", 0.001, 0.004, 0.6244], ["Si", 0.1722, 0.3369, 0.6233], ["Si", 0.3344, 0.6696, 0.6253], ["Si", 0.3343, 0.1667, 0.6237], ["Si", 0.5009, 0.5012, 0.6244], ["Si", 0.6681, 0.8354, 0.6257], ["Si", 0.5009, 0.9996, 0.6256], ["Si", 0.6646, 0.3337, 0.6245], ["Si", 0.8322, 0.6696, 0.6236], ["Si", 0.8374, 0.1707, 0.6245], ["C", 0.167, 0.6682, 0.6099], ["C", 0.3356, 0.0012, 0.6099], ["C", 0.1675, 0.1678, 0.6093], ["C", 0.3359, 0.5039, 0.61], ["C", 0.5018, 0.8345, 0.6105], ["C", 0.4992, 0.3345, 0.6095], ["C", 0.6662, 0.6687, 0.6101], ["C", 0.8338, 0.002, 0.6101], ["C", 0.668, 0.167, 0.6106], ["C", 0.832, 0.5021, 0.6097], ["C", 0.0017, 0.8366, 0.6102], ["C", 0.0034, 0.3384, 0.6104], ["Si", 0.1666, 0.6667, 0.5671], ["Si", 0.3339, 0.0, 0.567], ["Si", 0.1666, 0.1665, 0.5667], ["Si", 0.3338, 0.5009, 0.567], ["Si", 0.5005, 0.8336, 0.5675], ["Si", 0.4999, 0.3336, 0.5669], ["Si", 0.6662, 0.6669, 0.5671], ["Si", 0.8329, 0.0002, 0.5672], ["Si", 0.6666, 0.1662, 0.5674], ["Si", 0.833, 0.5004, 0.567], ["Si", 0.0005, 0.834, 0.5671], ["Si", 0.0006, 0.3344, 0.5671], ["C", 0.1667, 0.5, 0.5525], ["C", 0.3333, 0.8333, 0.5525], ["C", 0.1667, 1.0, 0.5525], ["C", 0.3333, 0.3333, 0.5525], ["C", 0.5, 0.6667, 0.5525], ["C", 0.5, 0.1667, 0.5525], ["C", 0.6667, 0.5, 0.5525], ["C", 0.8333, 0.8333, 0.5525], ["C", 0.6667, 1.0, 0.5525], ["C", 0.8333, 0.3333, 0.5525], ["C", 0.0, 0.6667, 0.5525], ["C", 0.0, 0.1667, 0.5525], ["Si", 0.1667, 0.5, 0.5094], ["Si", 0.3333, 0.8333, 0.5094], ["Si", 0.1667, 1.0, 0.5094], ["Si", 0.3333, 0.3333, 0.5094], ["Si", 0.5, 0.6667, 0.5094], ["Si", 0.5, 0.1667, 0.5094], ["Si", 0.6667, 0.5, 0.5094], ["Si", 0.8333, 0.8333, 0.5094], ["Si", 0.6667, 1.0, 0.5094], ["Si", 0.8333, 0.3333, 0.5094], ["Si", 0.0, 0.6667, 0.5094], ["Si", 0.0, 0.1667, 0.5094], ["C", 0.1667, 0.6667, 0.495], ["C", 0.3333, 0.0, 0.495], ["C", 0.1667, 0.1667, 0.495], ["C", 0.3333, 0.5, 0.495], ["C", 0.5, 0.8333, 0.495], ["C", 0.5, 0.3333, 0.495], ["C", 0.6667, 0.6667, 0.495], ["C", 0.8333, 0.0, 0.495], ["C", 0.6667, 0.1667, 0.495], ["C", 0.8333, 0.5, 0.495], ["C", 0.0, 0.8333, 0.495], ["C", 0.0, 0.3333, 0.495], ["Si", 0.1667, 0.6667, 0.452], ["Si", 0.3333, 0.0, 0.452], ["Si", 0.1667, 0.1667, 0.452], ["Si", 0.3333, 0.5, 0.452], ["Si", 0.5, 0.8333, 0.452], ["Si", 0.5, 0.3333, 0.452], ["Si", 0.6667, 0.6667, 0.452], ["Si", 0.8333, 0.0, 0.452], ["Si", 0.6667, 0.1667, 0.452], ["Si", 0.8333, 0.5, 0.452], ["Si", 0.0, 0.8333, 0.452], ["Si", 0.0, 0.3333, 0.452], ["C", 1.0, 0.5, 0.4378], ["C", 0.1667, 0.8333, 0.4378], ["C", 0.0, 0.0, 0.4378], ["C", 0.1667, 0.3333, 0.4378], ["C", 0.3333, 0.6667, 0.4378], ["C", 0.3333, 0.1667, 0.4378], ["C", 0.5, 0.5, 0.4378], ["C", 0.6667, 0.8333, 0.4378], ["C", 0.5, 1.0, 0.4378], ["C", 0.6667, 0.3333, 0.4378], ["C", 0.8333, 0.6667, 0.4378], ["C", 0.8333, 0.1667, 0.4378], ["Si", 1.0, 0.5, 0.3947], ["Si", 0.1667, 0.8333, 0.3947], ["Si", 0.0, 0.0, 0.3947], ["Si", 0.1667, 0.3333, 0.3947], ["Si", 0.3333, 0.6667, 0.3947], ["Si", 0.3333, 0.1667, 0.3947], ["Si", 0.5, 0.5, 0.3947], ["Si", 0.6667, 0.8333, 0.3947], ["Si", 0.5, 1.0, 0.3947], ["Si", 0.6667, 0.3333, 0.3947], ["Si", 0.8333, 0.6667, 0.3947], ["Si", 0.8333, 0.1667, 0.3947], ["C", 0.1667, 0.6667, 0.3803], ["C", 0.3333, 0.0, 0.3803], ["C", 0.1667, 0.1667, 0.3803], ["C", 0.3333, 0.5, 0.3803], ["C", 0.5, 0.8333, 0.3803], ["C", 0.5, 0.3333, 0.3803], ["C", 0.6667, 0.6667, 0.3803], ["C", 0.8333, 0.0, 0.3803], ["C", 0.6667, 0.1667, 0.3803], ["C", 0.8333, 0.5, 0.3803], ["C", 0.0, 0.8333, 0.3803], ["C", 0.0, 0.3333, 0.3803], ["H", 0.1667, 0.6667, 0.356], ["H", 0.3333, 0.0, 0.356], ["H", 0.1667, 0.1667, 0.356], ["H", 0.3333, 0.5, 0.356], ["H", 0.5, 0.8333, 0.356], ["H", 0.5, 0.3333, 0.356], ["H", 0.6667, 0.6667, 0.356], ["H", 0.8333, 0.0, 0.356], ["H", 0.6667, 0.1667, 0.356], ["H", 0.8333, 0.5, 0.356], ["H", 0.0, 0.8333, 0.356], ["H", 0.0, 0.3333, 0.356], ["Si", 0.0018, 0.5033, 0.9974], ["Si", 0.1628, 0.834, 0.9994], ["Si", 0.9997, 0.0006, 0.9995], ["Si", 0.1648, 0.3375, 0.0011], ["Si", 0.3341, 0.6671, 0.0006], ["Si", 0.3301, 0.1719, 0.0022], ["Si", 0.4957, 0.5022, 0.9997], ["Si", 0.6656, 0.836, 0.9972], ["Si", 0.4993, 0.0063, 0.0001], ["Si", 0.6655, 0.3369, 0.9994], ["Si", 0.8288, 0.6663, 0.9992], ["Si", 0.8309, 0.1678, 0.9975], ["C", 0.1665, 0.6689, 0.0136], ["C", 0.3303, 0.0023, 0.014], ["C", 0.1631, 0.1688, 0.0148], ["C", 0.3313, 0.5016, 0.0155], ["C", 0.4995, 0.8373, 0.0134], ["C", 0.4995, 0.3365, 0.0146], ["C", 0.6635, 0.6689, 0.0136], ["C", 0.8328, 0.0019, 0.0128], ["C", 0.6668, 0.1699, 0.014], ["C", 0.8341, 0.5012, 0.0132], ["C", 0.9978, 0.8339, 0.0142], ["C", 0.9965, 0.335, 0.0134], ["Si", 0.1662, 0.6667, 0.0569], ["Si", 0.3328, 1.0, 0.0573], ["Si", 0.1656, 0.1668, 0.0576], ["Si", 0.3332, 0.5004, 0.0577], ["Si", 0.5003, 0.8341, 0.0568], ["Si", 0.5005, 0.3343, 0.0574], ["Si", 0.6661, 0.6674, 0.0566], ["Si", 0.833, 0.0002, 0.0563], ["Si", 0.6673, 0.1674, 0.0569], ["Si", 0.8338, 0.5, 0.0566], ["Si", 0.9995, 0.8333, 0.057], ["Si", 0.9987, 0.3336, 0.0567], ["C", 0.1667, 0.5, 0.0715], ["C", 0.3333, 0.8333, 0.0715], ["C", 0.1667, 1.0, 0.0715], ["C", 0.3333, 0.3333, 0.0715], ["C", 0.5, 0.6667, 0.0715], ["C", 0.5, 0.1667, 0.0715], ["C", 0.6667, 0.5, 0.0715], ["C", 0.8333, 0.8333, 0.0715], ["C", 0.6667, 1.0, 0.0715], ["C", 0.8333, 0.3333, 0.0715], ["C", 0.0, 0.6667, 0.0715], ["C", 0.0, 0.1667, 0.0715], ["Si", 0.1667, 0.5, 0.1147], ["Si", 0.3333, 0.8333, 0.1147], ["Si", 0.1667, 1.0, 0.1147], ["Si", 0.3333, 0.3333, 0.1147], ["Si", 0.5, 0.6667, 0.1147], ["Si", 0.5, 0.1667, 0.1147], ["Si", 0.6667, 0.5, 0.1147], ["Si", 0.8333, 0.8333, 0.1147], ["Si", 0.6667, 1.0, 0.1147], ["Si", 0.8333, 0.3333, 0.1147], ["Si", 0.0, 0.6667, 0.1147], ["Si", 0.0, 0.1667, 0.1147], ["C", 0.1667, 0.6667, 0.129], ["C", 0.3333, 0.0, 0.129], ["C", 0.1667, 0.1667, 0.129], ["C", 0.3333, 0.5, 0.129], ["C", 0.5, 0.8333, 0.129], ["C", 0.5, 0.3333, 0.129], ["C", 0.6667, 0.6667, 0.129], ["C", 0.8333, 0.0, 0.129], ["C", 0.6667, 0.1667, 0.129], ["C", 0.8333, 0.5, 0.129], ["C", 0.0, 0.8333, 0.129], ["C", 0.0, 0.3333, 0.129], ["Si", 0.1667, 0.6667, 0.172], ["Si", 0.3333, 0.0, 0.172], ["Si", 0.1667, 0.1667, 0.172], ["Si", 0.3333, 0.5, 0.172], ["Si", 0.5, 0.8333, 0.172], ["Si", 0.5, 0.3333, 0.172], ["Si", 0.6667, 0.6667, 0.172], ["Si", 0.8333, 0.0, 0.172], ["Si", 0.6667, 0.1667, 0.172], ["Si", 0.8333, 0.5, 0.172], ["Si", 0.0, 0.8333, 0.172], ["Si", 0.0, 0.3333, 0.172], ["C", 1.0, 0.5, 0.1862], ["C", 0.1667, 0.8333, 0.1862], ["C", 0.0, 0.0, 0.1862], ["C", 0.1667, 0.3333, 0.1862], ["C", 0.3333, 0.6667, 0.1862], ["C", 0.3333, 0.1667, 0.1862], ["C", 0.5, 0.5, 0.1862], ["C", 0.6667, 0.8333, 0.1862], ["C", 0.5, 1.0, 0.1862], ["C", 0.6667, 0.3333, 0.1862], ["C", 0.8333, 0.6667, 0.1862], ["C", 0.8333, 0.1667, 0.1862], ["Si", 1.0, 0.5, 0.2294], ["Si", 0.1667, 0.8333, 0.2294], ["Si", 0.0, 0.0, 0.2294], ["Si", 0.1667, 0.3333, 0.2294], ["Si", 0.3333, 0.6667, 0.2294], ["Si", 0.3333, 0.1667, 0.2294], ["Si", 0.5, 0.5, 0.2294], ["Si", 0.6667, 0.8333, 0.2294], ["Si", 0.5, 1.0, 0.2294], ["Si", 0.6667, 0.3333, 0.2294], ["Si", 0.8333, 0.6667, 0.2294], ["Si", 0.8333, 0.1667, 0.2294], ["C", 0.1667, 0.6667, 0.2437], ["C", 0.3333, 0.0, 0.2437], ["C", 0.1667, 0.1667, 0.2437], ["C", 0.3333, 0.5, 0.2437], ["C", 0.5, 0.8333, 0.2437], ["C", 0.5, 0.3333, 0.2437], ["C", 0.6667, 0.6667, 0.2437], ["C", 0.8333, 0.0, 0.2437], ["C", 0.6667, 0.1667, 0.2437], ["C", 0.8333, 0.5, 0.2437], ["C", 0.0, 0.8333, 0.2437], ["C", 0.0, 0.3333, 0.2437], ["H", 0.1667, 0.6667, 0.2681], ["H", 0.3333, 0.0, 0.2681], ["H", 0.1667, 0.1667, 0.2681], ["H", 0.3333, 0.5, 0.2681], ["H", 0.5, 0.8333, 0.2681], ["H", 0.5, 0.3333, 0.2681], ["H", 0.6667, 0.6667, 0.2681], ["H", 0.8333, 0.0, 0.2681], ["H", 0.6667, 0.1667, 0.2681], ["H", 0.8333, 0.5, 0.2681], ["H", 0.0, 0.8333, 0.2681], ["H", 0.0, 0.3333, 0.2681], ["Sn", 0.3616, 0.8326, 0.691], ["Sn", 0.7133, 0.5335, 0.743], ["O", 0.6051, 0.3655, 0.7748], ["O", 0.8368, 0.6059, 0.7825], ["O", 0.6722, 0.8357, 0.663], ["Sn", 0.2133, 0.2521, 0.7638], ["O", 0.846, 0.5207, 0.7136], ["O", 0.0804, 0.7111, 0.9028], ["O", 0.0606, 0.8457, 0.7959], ["O", 0.1555, 0.2791, 0.9105], ["Sn", 0.0597, 0.6391, 0.7935], ["Sn", 0.395, 0.3292, 0.6874], ["O", 0.4674, 0.4499, 0.9053], ["O", 0.2194, 0.248, 0.7156], ["O", 0.3008, 0.1208, 0.7631], ["Sn", 0.9973, 0.6908, 0.688], ["O", 0.2013, 0.5376, 0.9102], ["Sn", 0.8274, 0.1168, 0.751], ["O", 0.9956, 0.0116, 0.6619], ["O", 0.8653, 0.0338, 0.7127], ["O", 0.8626, 0.9278, 0.8347], ["O", 0.3325, 0.6728, 0.6622], ["O", 0.0057, 0.1677, 0.7723], ["Sn", 0.8284, 0.9247, 0.8787], ["O", 0.8133, 0.0965, 0.8942], ["Sn", 0.5153, 0.1748, 0.7487], ["O", 0.1898, 0.3338, 0.6606], ["O", 0.4399, 0.9786, 0.7267], ["O", 0.5331, 0.3355, 0.7194], ["O", 0.5024, 0.0262, 0.9626], ["O", 0.6567, 0.3385, 0.962], ["Sn", 0.2792, 0.988, 0.7989], ["O", 0.0117, 0.9961, 0.9621], ["Sn", 0.5839, 0.5448, 0.8695], ["O", 0.0198, 0.345, 0.7124], ["Lu", 0.0896, 0.5745, 0.867], ["O", 0.1567, 0.8287, 0.9616], ["O", 0.4202, 0.5779, 0.8503], ["O", 0.4957, 0.9919, 0.6627], ["O", 0.0036, 0.96, 0.9024], ["O", 0.1746, 0.8339, 0.6615], ["Sn", 0.7953, 0.8232, 0.6953], ["O", 0.827, 0.1695, 0.9601], ["O", 0.6197, 0.3769, 0.8581], ["O", 0.2748, 0.4682, 0.7608], ["O", 0.2571, 0.7989, 0.7796], ["Lu", 0.3651, 0.9854, 0.8761], ["O", 0.392, 0.859, 0.9139], ["Sn", 0.8786, 0.7639, 0.8197], ["O", 0.8354, 0.6846, 0.661], ["O", 0.1643, 0.3399, 0.9638], ["O", 0.2823, 0.0459, 0.8397], ["O", 0.7841, 0.7054, 0.8848], ["Sn", 0.4852, 0.7996, 0.8477], ["Lu", 0.9283, 0.751, 0.9238], ["Sn", 0.3135, 0.5152, 0.8085], ["O", 0.7831, 0.294, 0.8242], ["O", 0.6596, 0.3283, 0.6609], ["O", 0.1615, 0.698, 0.7108], ["O", 0.6606, 0.8469, 0.9607], ["Sn", 0.7311, 0.2177, 0.8673], ["Lu", 0.6147, 0.9601, 0.9277], ["O", 0.3324, 0.1621, 0.6608], ["O", 0.5645, 0.018, 0.8517], ["O", 0.8598, 0.1888, 0.6618], ["O", 0.2987, 0.3245, 0.8054], ["Sn", 0.3294, 0.4711, 0.9323], ["O", 0.3886, 0.7114, 0.7277], ["Lu", 0.8077, 0.3272, 0.6917], ["Lu", 0.9813, 0.3225, 0.9278], ["O", 0.326, 0.1812, 0.9644], ["O", 0.14, 0.529, 0.8202], ["Sn", 0.711, 0.4296, 0.8162], ["O", 0.591, 0.1506, 0.9041], ["O", 0.319, 0.1058, 0.9105], ["O", 0.9434, 0.6153, 0.834], ["O", 0.4588, 0.7343, 0.8021], ["Sn", 0.031, 0.1876, 0.6876], ["Sn", 0.1547, 0.1152, 0.9302], ["O", 0.9667, 0.828, 0.713], ["O", 0.0213, 0.5113, 0.9597], ["Sn", 0.2148, 0.7087, 0.9351], ["O", 0.8243, 0.6627, 0.963], ["O", 0.907, 0.3813, 0.8871], ["O", 0.6093, 0.8133, 0.884], ["O", 0.0168, 0.5018, 0.761], ["O", 0.3347, 0.6554, 0.9629], ["O", 0.2917, 0.7749, 0.8544], ["O", 0.9833, 0.5127, 0.662], ["Sn", 0.4927, 0.1903, 0.9385], ["Sn", 0.1717, 0.5359, 0.7322], ["O", 0.6709, 0.6036, 0.8253], ["O", 0.4782, 0.496, 0.9633], ["O", 0.5028, 0.5003, 0.6618], ["O", 0.49, 0.0476, 0.7854], ["O", 0.7226, 0.2174, 0.7361], ["Sn", 0.4628, 0.8557, 0.7637], ["O", 0.6738, 0.932, 0.765], ["O", 0.6559, 0.663, 0.7238]]}, "structure_after_r2scan": {"lattice_angstrom": [[9.228, 5.328, 0.0], [-9.228, 5.328, 0.0], [0.0, 0.0, 43.913]], "sites_fractional": [["Si", 0.9996, 0.5001, 0.6242], ["Si", 0.1705, 0.8329, 0.6241], ["Si", 0.0021, 0.0003, 0.6236], ["Si", 0.1713, 0.3355, 0.6227], ["Si", 0.336, 0.6668, 0.625], ["Si", 0.3326, 0.1633, 0.6231], ["Si", 0.5003, 0.4993, 0.6241], ["Si", 0.6696, 0.8334, 0.6256], ["Si", 0.5006, 0.9966, 0.626], ["Si", 0.663, 0.3315, 0.625], ["Si", 0.8339, 0.6669, 0.6233], ["Si", 0.8402, 0.1678, 0.6247], ["C", 0.1677, 0.6653, 0.6101], ["C", 0.3358, 0.9985, 0.61], ["C", 0.1675, 0.1659, 0.6092], ["C", 0.3364, 0.5021, 0.6096], ["C", 0.5029, 0.8332, 0.6107], ["C", 0.4993, 0.332, 0.6097], ["C", 0.6674, 0.6667, 0.6103], ["C", 0.8347, 0.9996, 0.6102], ["C", 0.6689, 0.1659, 0.612], ["C", 0.8315, 0.4983, 0.6102], ["C", 0.0027, 0.8334, 0.6101], ["C", 0.0027, 0.3353, 0.6097], ["Si", 0.1668, 0.6661, 0.567], ["Si", 0.3338, 0.9994, 0.5669], ["Si", 0.1665, 0.1662, 0.5665], ["Si", 0.334, 0.5008, 0.5667], ["Si", 0.5007, 0.8334, 0.5674], ["Si", 0.5, 0.3332, 0.5667], ["Si", 0.6664, 0.6667, 0.567], ["Si", 0.8331, 0.9998, 0.567], ["Si", 0.6669, 0.1662, 0.5676], ["Si", 0.8326, 0.4994, 0.5669], ["Si", 0.0007, 0.8335, 0.5668], ["Si", 0.0004, 0.3339, 0.5668], ["C", 0.1667, 0.5, 0.5525], ["C", 0.3333, 0.8333, 0.5525], ["C", 0.1667, 1.0, 0.5525], ["C", 0.3333, 0.3333, 0.5525], ["C", 0.5, 0.6667, 0.5525], ["C", 0.5, 0.1667, 0.5525], ["C", 0.6667, 0.5, 0.5525], ["C", 0.8333, 0.8333, 0.5525], ["C", 0.6667, 1.0, 0.5525], ["C", 0.8333, 0.3333, 0.5525], ["C", 0.0, 0.6667, 0.5525], ["C", 0.0, 0.1667, 0.5525], ["Si", 0.1667, 0.5, 0.5094], ["Si", 0.3333, 0.8333, 0.5094], ["Si", 0.1667, 1.0, 0.5094], ["Si", 0.3333, 0.3333, 0.5094], ["Si", 0.5, 0.6667, 0.5094], ["Si", 0.5, 0.1667, 0.5094], ["Si", 0.6667, 0.5, 0.5094], ["Si", 0.8333, 0.8333, 0.5094], ["Si", 0.6667, 1.0, 0.5094], ["Si", 0.8333, 0.3333, 0.5094], ["Si", 0.0, 0.6667, 0.5094], ["Si", 0.0, 0.1667, 0.5094], ["C", 0.1667, 0.6667, 0.495], ["C", 0.3333, 0.0, 0.495], ["C", 0.1667, 0.1667, 0.495], ["C", 0.3333, 0.5, 0.495], ["C", 0.5, 0.8333, 0.495], ["C", 0.5, 0.3333, 0.495], ["C", 0.6667, 0.6667, 0.495], ["C", 0.8333, 0.0, 0.495], ["C", 0.6667, 0.1667, 0.495], ["C", 0.8333, 0.5, 0.495], ["C", 0.0, 0.8333, 0.495], ["C", 0.0, 0.3333, 0.495], ["Si", 0.1667, 0.6667, 0.452], ["Si", 0.3333, 0.0, 0.452], ["Si", 0.1667, 0.1667, 0.452], ["Si", 0.3333, 0.5, 0.452], ["Si", 0.5, 0.8333, 0.452], ["Si", 0.5, 0.3333, 0.452], ["Si", 0.6667, 0.6667, 0.452], ["Si", 0.8333, 0.0, 0.452], ["Si", 0.6667, 0.1667, 0.452], ["Si", 0.8333, 0.5, 0.452], ["Si", 0.0, 0.8333, 0.452], ["Si", 0.0, 0.3333, 0.452], ["C", 1.0, 0.5, 0.4378], ["C", 0.1667, 0.8333, 0.4378], ["C", 0.0, 0.0, 0.4378], ["C", 0.1667, 0.3333, 0.4378], ["C", 0.3333, 0.6667, 0.4378], ["C", 0.3333, 0.1667, 0.4378], ["C", 0.5, 0.5, 0.4378], ["C", 0.6667, 0.8333, 0.4378], ["C", 0.5, 1.0, 0.4378], ["C", 0.6667, 0.3333, 0.4378], ["C", 0.8333, 0.6667, 0.4378], ["C", 0.8333, 0.1667, 0.4378], ["Si", 1.0, 0.5, 0.3947], ["Si", 0.1667, 0.8333, 0.3947], ["Si", 0.0, 0.0, 0.3947], ["Si", 0.1667, 0.3333, 0.3947], ["Si", 0.3333, 0.6667, 0.3947], ["Si", 0.3333, 0.1667, 0.3947], ["Si", 0.5, 0.5, 0.3947], ["Si", 0.6667, 0.8333, 0.3947], ["Si", 0.5, 1.0, 0.3947], ["Si", 0.6667, 0.3333, 0.3947], ["Si", 0.8333, 0.6667, 0.3947], ["Si", 0.8333, 0.1667, 0.3947], ["C", 0.1667, 0.6667, 0.3803], ["C", 0.3333, 0.0, 0.3803], ["C", 0.1667, 0.1667, 0.3803], ["C", 0.3333, 0.5, 0.3803], ["C", 0.5, 0.8333, 0.3803], ["C", 0.5, 0.3333, 0.3803], ["C", 0.6667, 0.6667, 0.3803], ["C", 0.8333, 0.0, 0.3803], ["C", 0.6667, 0.1667, 0.3803], ["C", 0.8333, 0.5, 0.3803], ["C", 0.0, 0.8333, 0.3803], ["C", 0.0, 0.3333, 0.3803], ["H", 0.1667, 0.6667, 0.356], ["H", 0.3333, 0.0, 0.356], ["H", 0.1667, 0.1667, 0.356], ["H", 0.3333, 0.5, 0.356], ["H", 0.5, 0.8333, 0.356], ["H", 0.5, 0.3333, 0.356], ["H", 0.6667, 0.6667, 0.356], ["H", 0.8333, 0.0, 0.356], ["H", 0.6667, 0.1667, 0.356], ["H", 0.8333, 0.5, 0.356], ["H", 0.0, 0.8333, 0.356], ["H", 0.0, 0.3333, 0.356], ["Si", 0.001, 0.5039, 0.9979], ["Si", 0.1628, 0.8342, 0.9988], ["Si", 0.9973, 0.0025, 0.0007], ["Si", 0.1644, 0.3362, 0.0015], ["Si", 0.336, 0.6698, 0.0017], ["Si", 0.3314, 0.1704, 0.0014], ["Si", 0.4955, 0.5013, 0.9992], ["Si", 0.6664, 0.8343, 0.9993], ["Si", 0.4989, 0.0037, 0.9997], ["Si", 0.6655, 0.3356, 0.9985], ["Si", 0.8297, 0.6692, 0.9999], ["Si", 0.8286, 0.1653, 0.9988], ["C", 0.166, 0.6692, 0.0134], ["C", 0.3302, 0.0011, 0.0134], ["C", 0.1655, 0.1692, 0.0148], ["C", 0.3317, 0.5013, 0.0151], ["C", 0.5009, 0.8381, 0.0144], ["C", 0.4997, 0.3358, 0.0137], ["C", 0.6627, 0.6663, 0.014], ["C", 0.8317, 0.0016, 0.0143], ["C", 0.6649, 0.1694, 0.0137], ["C", 0.8332, 0.5012, 0.0127], ["C", 0.999, 0.8355, 0.014], ["C", 0.9962, 0.3351, 0.0133], ["Si", 0.166, 0.667, 0.0569], ["Si", 0.3325, 0.9997, 0.0571], ["Si", 0.1665, 0.167, 0.0577], ["Si", 0.3335, 0.5002, 0.0576], ["Si", 0.5008, 0.8347, 0.0572], ["Si", 0.5004, 0.334, 0.0571], ["Si", 0.6655, 0.6664, 0.057], ["Si", 0.8328, 0.0001, 0.0571], ["Si", 0.6666, 0.1672, 0.0569], ["Si", 0.8332, 0.4994, 0.0565], ["Si", 1.0, 0.8336, 0.0571], ["Si", 0.9988, 0.3337, 0.0568], ["C", 0.1667, 0.5, 0.0715], ["C", 0.3333, 0.8333, 0.0715], ["C", 0.1667, 1.0, 0.0715], ["C", 0.3333, 0.3333, 0.0715], ["C", 0.5, 0.6667, 0.0715], ["C", 0.5, 0.1667, 0.0715], ["C", 0.6667, 0.5, 0.0715], ["C", 0.8333, 0.8333, 0.0715], ["C", 0.6667, 1.0, 0.0715], ["C", 0.8333, 0.3333, 0.0715], ["C", 0.0, 0.6667, 0.0715], ["C", 0.0, 0.1667, 0.0715], ["Si", 0.1667, 0.5, 0.1147], ["Si", 0.3333, 0.8333, 0.1147], ["Si", 0.1667, 1.0, 0.1147], ["Si", 0.3333, 0.3333, 0.1147], ["Si", 0.5, 0.6667, 0.1147], ["Si", 0.5, 0.1667, 0.1147], ["Si", 0.6667, 0.5, 0.1147], ["Si", 0.8333, 0.8333, 0.1147], ["Si", 0.6667, 1.0, 0.1147], ["Si", 0.8333, 0.3333, 0.1147], ["Si", 0.0, 0.6667, 0.1147], ["Si", 0.0, 0.1667, 0.1147], ["C", 0.1667, 0.6667, 0.129], ["C", 0.3333, 0.0, 0.129], ["C", 0.1667, 0.1667, 0.129], ["C", 0.3333, 0.5, 0.129], ["C", 0.5, 0.8333, 0.129], ["C", 0.5, 0.3333, 0.129], ["C", 0.6667, 0.6667, 0.129], ["C", 0.8333, 0.0, 0.129], ["C", 0.6667, 0.1667, 0.129], ["C", 0.8333, 0.5, 0.129], ["C", 0.0, 0.8333, 0.129], ["C", 0.0, 0.3333, 0.129], ["Si", 0.1667, 0.6667, 0.172], ["Si", 0.3333, 0.0, 0.172], ["Si", 0.1667, 0.1667, 0.172], ["Si", 0.3333, 0.5, 0.172], ["Si", 0.5, 0.8333, 0.172], ["Si", 0.5, 0.3333, 0.172], ["Si", 0.6667, 0.6667, 0.172], ["Si", 0.8333, 0.0, 0.172], ["Si", 0.6667, 0.1667, 0.172], ["Si", 0.8333, 0.5, 0.172], ["Si", 0.0, 0.8333, 0.172], ["Si", 0.0, 0.3333, 0.172], ["C", 1.0, 0.5, 0.1862], ["C", 0.1667, 0.8333, 0.1862], ["C", 0.0, 0.0, 0.1862], ["C", 0.1667, 0.3333, 0.1862], ["C", 0.3333, 0.6667, 0.1862], ["C", 0.3333, 0.1667, 0.1862], ["C", 0.5, 0.5, 0.1862], ["C", 0.6667, 0.8333, 0.1862], ["C", 0.5, 1.0, 0.1862], ["C", 0.6667, 0.3333, 0.1862], ["C", 0.8333, 0.6667, 0.1862], ["C", 0.8333, 0.1667, 0.1862], ["Si", 1.0, 0.5, 0.2294], ["Si", 0.1667, 0.8333, 0.2294], ["Si", 0.0, 0.0, 0.2294], ["Si", 0.1667, 0.3333, 0.2294], ["Si", 0.3333, 0.6667, 0.2294], ["Si", 0.3333, 0.1667, 0.2294], ["Si", 0.5, 0.5, 0.2294], ["Si", 0.6667, 0.8333, 0.2294], ["Si", 0.5, 1.0, 0.2294], ["Si", 0.6667, 0.3333, 0.2294], ["Si", 0.8333, 0.6667, 0.2294], ["Si", 0.8333, 0.1667, 0.2294], ["C", 0.1667, 0.6667, 0.2437], ["C", 0.3333, 0.0, 0.2437], ["C", 0.1667, 0.1667, 0.2437], ["C", 0.3333, 0.5, 0.2437], ["C", 0.5, 0.8333, 0.2437], ["C", 0.5, 0.3333, 0.2437], ["C", 0.6667, 0.6667, 0.2437], ["C", 0.8333, 0.0, 0.2437], ["C", 0.6667, 0.1667, 0.2437], ["C", 0.8333, 0.5, 0.2437], ["C", 0.0, 0.8333, 0.2437], ["C", 0.0, 0.3333, 0.2437], ["H", 0.1667, 0.6667, 0.2681], ["H", 0.3333, 0.0, 0.2681], ["H", 0.1667, 0.1667, 0.2681], ["H", 0.3333, 0.5, 0.2681], ["H", 0.5, 0.8333, 0.2681], ["H", 0.5, 0.3333, 0.2681], ["H", 0.6667, 0.6667, 0.2681], ["H", 0.8333, 0.0, 0.2681], ["H", 0.6667, 0.1667, 0.2681], ["H", 0.8333, 0.5, 0.2681], ["H", 0.0, 0.8333, 0.2681], ["H", 0.0, 0.3333, 0.2681], ["Sn", 0.3749, 0.8224, 0.6916], ["Sn", 0.7429, 0.5438, 0.7433], ["O", 0.672, 0.3614, 0.7747], ["O", 0.8446, 0.6826, 0.7754], ["O", 0.6771, 0.8342, 0.6632], ["Sn", 0.239, 0.2358, 0.7585], ["O", 0.8684, 0.5103, 0.7155], ["O", 0.0772, 0.6429, 0.9012], ["O", 0.0965, 0.8094, 0.81], ["O", 0.1544, 0.1929, 0.9152], ["Sn", 0.1262, 0.6302, 0.8047], ["Sn", 0.453, 0.3243, 0.6851], ["O", 0.4722, 0.3529, 0.9079], ["O", 0.253, 0.2464, 0.7123], ["O", 0.3211, 0.097, 0.761], ["Sn", 0.0084, 0.6806, 0.6876], ["O", 0.2182, 0.4813, 0.9116], ["Sn", 0.8557, 0.1028, 0.7505], ["O", 0.0007, 0.0028, 0.6614], ["O", 0.8881, 0.0256, 0.7119], ["O", 0.8536, 0.8538, 0.8424], ["O", 0.34, 0.668, 0.6621], ["O", 0.034, 0.1444, 0.7711], ["Sn", 0.8123, 0.8433, 0.8865], ["O", 0.8136, 0.0332, 0.8982], ["Sn", 0.547, 0.1652, 0.7495], ["O", 0.184, 0.3388, 0.6597], ["O", 0.4653, 0.9663, 0.7277], ["O", 0.5569, 0.3271, 0.7229], ["O", 0.4988, 0.0152, 0.9618], ["O", 0.6601, 0.3354, 0.9602], ["Sn", 0.3045, 0.9786, 0.7987], ["O", 0.0019, 0.0134, 0.9635], ["Sn", 0.5761, 0.4588, 0.8691], ["O", 0.0318, 0.332, 0.7155], ["Lu", 0.111, 0.5034, 0.8718], ["O", 0.1581, 0.8306, 0.9597], ["O", 0.4304, 0.5204, 0.8523], ["O", 0.4965, 0.9883, 0.6635], ["O", 0.9801, 0.8546, 0.9089], ["O", 0.1774, 0.8272, 0.6617], ["Sn", 0.8078, 0.8143, 0.6924], ["O", 0.8214, 0.1603, 0.9617], ["O", 0.6309, 0.3053, 0.859], ["O", 0.2803, 0.4477, 0.7615], ["O", 0.296, 0.792, 0.7824], ["Lu", 0.3693, 0.9478, 0.875], ["O", 0.3796, 0.8065, 0.9101], ["Sn", 0.878, 0.7131, 0.8186], ["O", 0.8416, 0.676, 0.661], ["O", 0.1613, 0.3391, 0.9641], ["O", 0.3314, 0.0521, 0.8389], ["O", 0.7512, 0.6175, 0.8895], ["Sn", 0.4861, 0.747, 0.851], ["Lu", 0.8916, 0.6228, 0.9253], ["Sn", 0.3442, 0.4801, 0.8075], ["O", 0.8009, 0.2293, 0.8269], ["O", 0.6483, 0.326, 0.663], ["O", 0.1741, 0.6875, 0.7109], ["O", 0.665, 0.8362, 0.9628], ["Sn", 0.7377, 0.1563, 0.8695], ["Lu", 0.5937, 0.9179, 0.9296], ["O", 0.33, 0.1567, 0.6604], ["O", 0.5672, 0.9631, 0.8535], ["O", 0.8664, 0.1828, 0.6622], ["O", 0.3445, 0.3014, 0.7991], ["Sn", 0.3214, 0.3826, 0.9327], ["O", 0.4, 0.6973, 0.7294], ["Lu", 0.8163, 0.316, 0.6911], ["Lu", 0.9825, 0.243, 0.929], ["O", 0.3286, 0.1737, 0.9626], ["O", 0.1647, 0.4743, 0.8234], ["Sn", 0.7348, 0.369, 0.8185], ["O", 0.5913, 0.111, 0.9041], ["O", 0.3154, 0.0424, 0.912], ["O", 0.9361, 0.5483, 0.8297], ["O", 0.4788, 0.7004, 0.8045], ["Sn", 0.0534, 0.1846, 0.6868], ["Sn", 0.1414, 0.0116, 0.9345], ["O", 0.972, 0.8124, 0.7128], ["O", 0.0157, 0.5199, 0.9593], ["Sn", 0.2112, 0.671, 0.9357], ["O", 0.828, 0.6724, 0.9637], ["O", 0.9165, 0.3204, 0.889], ["O", 0.5969, 0.759, 0.8889], ["O", 0.0471, 0.5195, 0.7672], ["O", 0.3489, 0.6741, 0.9647], ["O", 0.2849, 0.7258, 0.85], ["O", 0.9832, 0.5007, 0.662], ["Sn", 0.4993, 0.1831, 0.9353], ["Sn", 0.1795, 0.5276, 0.7348], ["O", 0.6778, 0.5306, 0.8268], ["O", 0.4801, 0.4923, 0.9619], ["O", 0.5016, 0.4966, 0.6616], ["O", 0.5204, 0.043, 0.7864], ["O", 0.7459, 0.1978, 0.7353], ["Sn", 0.4912, 0.8439, 0.7643], ["O", 0.6998, 0.9198, 0.766], ["O", 0.6636, 0.6407, 0.7181]]}, "definitions": "The barrier for holes is the channel's valence edge less the insulator's, and that for electrons is the insulator's conduction edge less the channel's. By our own rule, the glass's valence edge passes over one filled level for every 20 anions, which in oxides usually puts it 0.2 to 0.7 eV under the highest, and with nitrogen can put it further. Its conduction edge passes over up to as many empty levels that are spread over fewer than ten atoms.", "run_times": ["r²SCAN and HSE06 on the channel's crystal (8 atoms): 8 s on 16 vCPUs (Intel Xeon).", "melt, quench and vibrations of the glass with PET-MAD, 6 runs (116 atoms): 1,547 to 3,059 s each on 4 vCPUs (AMD EPYC).", "r²SCAN relaxation of the glass in the DFT code, 6 runs (116 atoms): 256 to 1,118 s each on 16 vCPUs (AMD EPYC, Intel Xeon).", "levels of the glass in the DFT code, once with HSE06 and twice with dielectric-dependent PBE0, 6 runs (116 atoms): 497 to 1,240 s each on 16 vCPUs (AMD EPYC, Intel Xeon).", "melt and quench of the insulator on the channel with PET-MAD, 10 runs (267 atoms): 672 to 1,689 s each on 16 vCPUs (AMD EPYC, Intel Xeon).", "r²SCAN relaxation of the stack in the DFT code, 10 runs (363 atoms): 259 to 654 s each on 16 vCPUs (AMD EPYC, Intel Xeon)."]}